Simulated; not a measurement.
{"step": "MoOI3* → MoI3* + O*", "face": "hexagonal MoSi₂(10-11)", "about": "Part of a network of reactions for the thermal atomic layer deposition of MoSi2 on itself. The slab was cut from the crystal at rev-vdW-DF2's lattice (a = 4.612, c = 6.600 Å), and is 6.8 Å thick, with its lowest 45% of atoms held and Si outermost. In rev-vdW-DF2 it had the lowest surface energy, by only 0.7%, of 24 endings of 6 low-index faces that aren't polar, each in its smallest cell, at chemical potentials midway between those of the film's equilibria with its two neighbouring solids. In rev-vdW-DF2's tests of this slab with Cl, CO and an adatom, a finer k-mesh than the energies' moved an energy of adsorption by up to 0.02 eV (1.5%), a wider cell (where the site was the same) by 0.02 eV (1.3%), and more held layers by 0.03 eV (2.0%), where the percentages are of those energies' mean size. The solid MoSi2 of a cycle's reactions is the usual form, against which this one's static energy is +0.028 eV an atom in rev-vdW-DF2. The film is taken to be this form of the crystal, though it may grow in another, or be amorphous.", "method": "Plane-wave PAW DFT in our DFT code. rev-vdW-DF2 made the structures and vibrations, from starts that learned potentials proposed, and r²SCAN+rVV10, optB88-vdW and RPBE are single points on those structures. optB88-vdW is close kin to rev-vdW-DF2, so their agreement shows little, and RPBE has no dispersion, so it binds large fragments too weakly. A star marks what is adsorbed. Each fragment is alone in its cell on a clean face, where a film that grows is crowded and rough. Energies are electronic, with no zero-point energy unless they say so. The slab is Mo18Si42, with its lowest 27 atoms held, in a cell of 1.07 nm² by 22.5 Å, with a dipole correction. Its k-mesh is 2×2 shifted for structures and 3×3 for energies, which are extrapolated from a Gaussian smearing of 0.2 eV. Each energy had a search for lower electronic states. rev-vdW-DF2's also tested for a magnet, and the other methods have spin only where it found one. Wavenumbers are with the slab held still, so by the reduced mass the stretch of a bond to one of its atoms is too low, by up to about half where that atom is much the lighter. Reactants and products are each at their lowest found, and apart, from runs that aren't among those timed here. Atoms count as bonded within 1.22 times the sum of their covalent radii plus 0.1 Å, and hollows of different stacking aren't told apart.", "search": "The learned potential PET-MAD began 18 scans and 40 guesses with the bonds half made, and refined the lowest, which it also tried at 24 other places. Another learned potential climbed from 32 copies of the lowest tops. DFT tried 3 of the lowest paths, and a lower one may exist. Moves between sites and conformers are taken to be faster than the step. One calculator jumped between all these structures, which is the likely cause of any warning on its trajectory's energy.", "known_errors": ["Against 15 barriers of small molecules on Ru, Rh, Ir and NiAl, derived from measurements (three are those of functionals that match molecular beams, one of them RPBE), the mean absolute error was 0.41 eV (46% of the mean size) in rev-vdW-DF2, 0.50 (55%) in r²SCAN+rVV10, 0.35 (39%) in optB88-vdW and 0.16 (18%) in RPBE. On average rev-vdW-DF2 put the 7 from the gas 0.56 eV (77%) too low, the 5 splittings on the surface 0.29 eV (31%) too low and the 3 recombinations 0.28 eV (22%) too high. In rev-vdW-DF2, 29 differences between them of over 0.2 eV (0.87 on average) were 58% off, and 86% had the right sign. So rev-vdW-DF2 missed our pass mark (0.2 eV and 25%, with differences under 50% off and 85% right in sign). RPBE met it. Trends between faces are barely tested. No measured case had a halogen, a precursor or a large ligand, or was on Mo or a silicide.", "In all 26 whole reactions that were checked against tabulated enthalpies (of metal halides, carbonyls and RuO₄), all four methods put the way from the gaseous precursor to the film too far uphill, by a mean 1.6 to 1.9 eV a molecule (47% to 57% of the mean size). Their spread doesn't show this error, and how it's shared among the steps is unknown.", "A random 162 steps were searched again on PET-MAD alone, about three times as hard and from another seed. In rev-vdW-DF2 its top was over 0.1 eV lower (about 14% of a typical barrier) in 24, and that much higher in 11. Only 10 of the lower ones were converged saddles that lead to the products, and those were at most 0.5 eV lower.", "As a test of the program alone, VASP made r²SCAN+rVV10 single points on the same structures for 1099 steps of smaller fragments without spin. Its barriers differed from our DFT code's by a mean 0.004 eV (0.6% of their mean size), and by at most 0.03."], "outcome": "The top is a saddle that was converged on DFT's forces, with a negative curvature along its mode. DFT relaxations from its two sides gave the structures before and after it. Those could stop at 0.05 eV/Å, so either may be a shelf and no true minimum.", "top_above_the_reactants_eV": {"rev-vdW-DF2": 0.67, "r²SCAN+rVV10": 0.5, "optB88-vdW": 0.74, "RPBE": 0.44, "range": "0.30 eV, 51% of their mean size (0.24 eV without RPBE)"}, "reaction_energy_eV": {"rev-vdW-DF2": -0.13, "r²SCAN+rVV10": -0.37, "optB88-vdW": -0.11, "RPBE": -0.35, "range": "0.26 eV, 108% of their mean size (0.26 eV without RPBE)", "signs": "agree"}, "rates": {"about": "By transition-state theory, at kT/h over the highest in free energy of the top and the two sides, with no tunnelling, diffusion or count of equivalent paths. Where two fragments meet, a constant is per site, and is to be multiplied by both coverages. The adsorbate's atoms vibrate harmonically on a rigid slab, with imaginary modes and those under 50 cm⁻¹ raised to that, which understates the entropy of what is loosely bound.", "°C": [200, 300, 400], "forward": {"rev-vdW-DF2_zero_point_change_to_the_top_eV": -0.02, "rev-vdW-DF2_prefactor_over_the_top_at_300_°C_per_s": "3.7e+12", "log10_rate_constant_per_s": {"rev-vdW-DF2": [5.6, 6.8, 7.7], "r²SCAN+rVV10": [7.4, 8.3, 9.0], "optB88-vdW": [4.9, 6.3, 7.2], "RPBE": [8.0, 8.8, 9.4], "range": [3.1, 2.5, 2.2], "range_without_RPBE": [2.5, 2.0, 1.8]}}, "backward": {"rev-vdW-DF2_zero_point_change_to_the_top_eV": -0.02, "rev-vdW-DF2_prefactor_over_the_top_at_300_°C_per_s": "4.4e+12", "log10_rate_constant_per_s": {"rev-vdW-DF2": [4.3, 5.8, 6.8], "r²SCAN+rVV10": [3.6, 5.2, 6.3], "optB88-vdW": [3.8, 5.4, 6.5], "RPBE": [4.4, 5.9, 6.9], "range": [0.8, 0.7, 0.6], "range_without_RPBE": [0.7, 0.6, 0.5]}}}, "in_rev-vdW-DF2": {"apart": {"MoOI3*": "Mo to 2 Mo and 3 Si; I to 1 Si (×3); O to 1 Mo and 1 Si", "MoI3*": "Mo to 2 Mo and 4 Si; I to 1 Si (×2); I to 1 Mo and 2 Si", "O*": "O to 2 Si"}, "along_the_path": {"before": {"eV_against_the_top_on_the_structures_mesh": -0.39, "parting_Mo1–O5_Å": 2.19, "bonded": "Mo to 1 Mo and 4 Si; I to 1 Si (×2); O to 1 Mo and 2 Si"}, "top": {"eV_against_the_top_on_the_structures_mesh": 0.0, "parting_Mo1–O5_Å": 2.4, "bonded": "Mo to 1 Mo and 4 Si; I to 1 Si (×2); O to 2 Si"}, "after": {"eV_against_the_top_on_the_structures_mesh": -0.7, "parting_Mo1–O5_Å": 3.52, "bonded": "Mo to 1 Mo and 4 Si; I to 2 Si; I to 1 Si; O to 2 Si"}}, "at_the_top": {"bonds_to_the_slab_Å": {"Mo1–Si(s)": [2.44, 2.49, 2.57, 2.68], "Mo1–Mo(s)": [2.93], "I3–Si(s)": [2.62], "I4–Si(s)": [2.55], "O5–Si(s)": [1.73, 1.77]}, "own_bonds_Å": {"Mo1–I2": 2.72, "Mo1–I3": 3.18, "Mo1–I4": 2.88, "Mo1–O5": 2.4}, "bader_charge_e": -2.0, "bader_charges_e": {"Mo1": 0.57, "I2": -0.38, "I3": -0.33, "I4": -0.33, "O5": -1.54}, "work_function_eV": {"clean": 5.07, "with_it": 4.94}, "d_band_centre_of_the_bonded_atoms_when_clean_eV": -0.28, "largest_move_of_a_slab_atom_Å": 0.63, "wavenumbers_cm-1": "22 30 32 44 46 68 101 103 114 127 158 204 235 414 546", "structure_Å": "Mo1 0.00 0.00 0.96; I2 -1.41 1.48 2.75; I3 2.78 -0.14 2.49; I4 -0.59 -2.47 2.32; O5 1.29 2.00 0.64; Mo(s) 0.02 1.10 -1.75; Si(s) 1.09 -1.31 -0.97; Si(s) -2.06 -0.01 -0.45; Si(s) 2.18 0.64 0.06; Si(s) -1.02 -2.21 -0.18; Si(s) 1.05 3.29 -0.53"}}, "doubts": ["Some of these results are doubtful; see the notes after them."], "notes_on_the_results": {"doubts": ["MoOI3* moves an atom of the slab by 0.77 Å, so it doesn't simply lie on the face as that was cut.", "MoI3* moves an atom of the slab by 1.04 Å, so it doesn't simply lie on the face as that was cut.", "On a rigid slab the saddle has no imaginary mode, so its lowest one is left out of the rates."]}, "run_times": ["a search for a fragment's poses with the learned potential PET-MAD (65 atoms): 505 s on 16 vCPUs (AMD EPYC).", "a search for a step's saddles with the learned potential PET-MAD (65 atoms): 782 s on 16 vCPUs (AMD EPYC).", "rev-vdW-DF2 search for a saddle and its ends in our DFT code, with the learned potential PET-MAD choosing the steps, 2 runs (65 atoms): 284 to 605 s each on 16 vCPUs (AMD EPYC, Intel Xeon).", "rev-vdW-DF2 relaxation of a slab in our DFT code (60 atoms): 35 s on 16 vCPUs (Intel Xeon).", "rev-vdW-DF2 single point on a slab in our DFT code, with a search for lower electronic states, 3 runs (60 to 65 atoms): 17 to 202 s each on 16 vCPUs (AMD EPYC).", "r²SCAN+rVV10 single point on a slab in our DFT code, with a search for lower electronic states, 2 runs (60 to 65 atoms): 61 to 78 s each on 16 vCPUs (AMD EPYC).", "optB88-vdW single point on a slab in our DFT code, with a search for lower electronic states, 2 runs (60 to 65 atoms): 19 to 101 s each on 16 vCPUs (AMD EPYC, Intel Xeon).", "RPBE single point on a slab in our DFT code, with a search for lower electronic states, 2 runs (60 to 65 atoms): 16 to 34 s each on 16 vCPUs (AMD EPYC, Intel Xeon).", "searches for saddles and their ends with a learned potential, and not DFT (65 atoms): 39 s on one shared H100.", "rev-vdW-DF2 force constants of an adsorbate by finite differences in our DFT code (65 atoms): 238 s on 16 vCPUs (Intel Xeon)."]}